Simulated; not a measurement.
{"formula": "Li3CuB3O7", "space_group": "P-1", "property": "band gap and magnetic moments under pressure", "method": {"name": "r²SCAN, from cells of slightly less and more volume with the shape and atoms relaxed, at 0 K", "program": "dft", "known_error": "In our tests of r²SCAN on nine mostly stiff crystals without moments, the gap's dE/d ln V was on average 1.0 eV from the measured one and its dE/dP 7 meV per GPa, though a soft crystal's error per GPa can be many times that, and those tests say nothing of a magnet's slopes."}, "notes": ["The remaining notes are on the crystal's structure and ground state.", "r²SCAN can choose the wrong magnetic order, or give one to a crystal that really has none."], "caution": "Some of these results are doubtful; see the notes after them.", "values": {"gap_slope_with_pressure_meV_per_GPa": 8.1, "gap_slope_with_log_volume_eV": -0.37, "least_direct_gap_slope_with_log_volume_eV": -0.38, "log_moment_slope_with_log_volume": 0.02, "hydrostatic_bulk_modulus_GPa": 45.0}, "structure": {"cell": {"a": 3.288, "b": 8.783, "c": 9.443, "alpha": 84.36, "beta": 88.37, "gamma": 85.82}, "sites": [["Li", "2i", 0.0158, 0.0901, 0.1377], ["Li", "2i", 0.0262, 0.7474, 0.457], ["Li", "2i", 0.4854, 0.9732, 0.3674], ["Cu", "2i", 0.4045, 0.3383, 0.0369], ["B", "2i", 0.0623, 0.2085, 0.8028], ["B", "2i", 0.2323, 0.4861, 0.7513], ["B", "2i", 0.4402, 0.7476, 0.6641], ["O", "2i", 0.0215, 0.9077, 0.2724], ["O", "2i", 0.0927, 0.3514, 0.7147], ["O", "2i", 0.1159, 0.1946, 0.9457], ["O", "2i", 0.2565, 0.608, 0.6485], ["O", "2i", 0.3446, 0.4983, 0.8851], ["O", "2i", 0.4859, 0.202, 0.2069], ["O", "2i", 0.4911, 0.167, 0.4592]], "relaxed_in": "r²SCAN", "starting_structure": "a calculated one from the Materials Project"}, "ground_state": {"method": "r²SCAN", "program": "dft", "energy_above_hull_meV_per_atom": 30, "band_gap_eV": 2.07, "magnetic_order": "antiferromagnetic"}, "notes_on_the_results": {"notes": ["With 2% less and more volume (steps of 0.02 in ln V), and the shape and atoms relaxed, in the same magnetic order, the pressure changes by +0.94 and −0.86 GPa, which is a bulk modulus of 45.0 GPa. Each 1% of volume changes a by 0.60%, b by 0.25% and c by 0.10%, and the angles too.", "The r²SCAN gap changes by +7 meV when squeezed and by −7 meV when stretched, so dE/d ln V is −0.37 eV and dE/dP is 8.1 meV per GPa.", "The least direct gap changes by +8 meV when squeezed and by −8 meV when stretched, so its dE/d ln V is −0.38 eV and its dE/dP is 8.5 meV per GPa.", "The integral of the spin density's size, which is 0.07 μB per atom, changes by −0.05% when squeezed and by +0.05% when stretched, so d ln m/d ln V is 0.02.", "A slope of under 1 eV in the volume is within the method's error, so even its sign is unsure.", "The remaining notes are on the crystal's structure and ground state.", "Without a U, the gap in r²SCAN of a compound with moments on an open d shell can be several times too narrow."]}, "run_times": {"this_property": ["r²SCAN relaxation in a fixed cell, 11 runs (56 atoms, 80 k-points, spin-polarised): from 75 s (4 steps) to 2.1 min (6 steps) on 16 vCPUs (AMD EPYC), summing to 18 min.", "r²SCAN single point with band energies, 3 runs (56 atoms, 80 k-points, bands at 39 k-points, spin-polarised): 56 to 67 s each on 16 vCPUs (AMD EPYC), summing to 3.0 min.", "Together these used 5.7 vCPU-hours."]}}